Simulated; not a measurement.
{"formula": "CuSe2", "space_group": "Pnnm", "property": "band gap", "method": {"name": "HSE06, without phonons or spin–orbit coupling", "program": "dft", "known_error": "In our tests HSE06 closed several narrow gaps, of up to 0.3 eV, and an optical one of 0.75 eV. A zero can also be false where the real crystal has a lower symmetry."}, "notes": ["The calculation keeps the crystal's symmetry, so it could miss a gap that needs orbitals or charges to order, or atoms to pair."], "structure": {"cell": {"a": 5.034, "b": 6.17, "c": 3.778}, "sites": [["Cu", "2a", 0, 0, 0], ["Se", "4g", 0.1851, 0.3854, 0]], "relaxed_in": "r²SCAN", "starting_structure": "a measured one from the Crystallography Open Database"}, "values": {"band_gap_eV": 0.0}, "measured": ["Measured on CuSe2 (phase not stated): band gap 0 eV (a metal, no gap)."], "ground_state": {"method": "r²SCAN", "program": "dft", "energy_above_hull_meV_per_atom": 0, "band_gap_eV": 0.0, "magnetic_order": "none"}, "run_times": {"this_property": ["HSE06 single point with band energies (6 atoms, 180 k-points, bands at 10 k-points): 90 s on 16 vCPUs (AMD EPYC).", "HSE06 single point (6 atoms, 180 k-points): 43 s on 16 vCPUs (Intel Xeon).", "Together these used 35 vCPU-minutes."]}}